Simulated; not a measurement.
{"material": "amorphous Ta₇₁Ti₂₃Ba₆ oxide", "family": "optical oxide films and glasses", "design": {"base": "Ta", "second": "Ti", "second_percent": 23, "third": "Ba", "third_percent": 6, "fourth": null, "fourth_percent": 0}, "nominal_atomic_percent": {"Ba": 1.82, "O": 69.65, "Ta": 21.55, "Ti": 6.98}, "method": "One cell of this glass, which learned potentials quenched from the melt and DFT then relaxed. One cell's values scatter about the glass's. Springs kept the hot anions from pairing. So fast a quench leaves more disorder than a real glass has, and the composition may really crystallise or unmix. VASP then calculated the cells in r²SCAN+rVV10 at one k-point, without spin. A cell counts as relaxed if no force is over 0.15 eV/Å. A learned potential proposes how the ions follow a strain or a field, and directions in which it slides are pinned. That can leave one cell's modulus a fifth too high. The moduli are Voigt's averages, an upper bound. Neighbours are counted within 1.32 times the cation's usual distance to its three nearest anions, and their means are over the cations. The mean bond length averages each kind of bond's median. The formation energy is from the elements' crystals and molecules, whose runs had their own cutoff and k-meshes, with no correction. The electrons' responses are plain r²SCAN's. The spectrum is of independent electrons on a finer mesh, with the empty bands raised by HSE06's shift. Tauc's line is fitted where α is 30,000 to 200,000 per cm, and no gap is given where it ends well below the cells' lowest transitions. The index is at 633 nm, from ε∞ in a finite field, with that spectrum's dispersion.", "check_against_measurements": {"summary": "Against measurements on dense films and bulk glasses of oxides and oxynitrides, this method's mean error, and its root-mean-square error in a change, were: density 1% low and 5% (45 cases); Young's modulus 18% low and 21% (29 cases); index 1% high and 3% (34 cases); dielectric constant κ 3% low and 37% (76 cases); Tauc gap 13% low and 23% (31 cases, and 1 with no value). Over amorphous materials of all sorts, they were 1% high and 2% for 50 bond lengths, and 1% high and 13% for 53 coordination numbers. No formation energy or thermal conductivity was compared.", "properties": {"density": {"bar": "met", "least_change_taken_as_resolved": "12%"}, "Young's modulus": {"bar": "missed, with an error in a change of 21% (23% among films), against a bar of 11% and 64% for predicting no change", "least_change_taken_as_resolved": "26%"}, "refractive index": {"bar": "missed, with an error in a change of 4.1% among films, against a bar of 3.5% and 19% for predicting no change", "least_change_taken_as_resolved": "7%"}, "dielectric constant κ": {"bar": "missed, with an error in a change of 37% (45% among films), against a bar of 15% and 90% for predicting no change", "least_change_taken_as_resolved": "57%"}, "Tauc gap": {"bar": "missed, with an error in a change of 23%, against a bar of 9% and 39% for predicting no change", "least_change_taken_as_resolved": "26%"}, "mean bond length": {"bar": "missed, with an error in a change of 2.7% among films, against a bar of 2% and 22% for predicting no change", "least_change_taken_as_resolved": "4%"}, "mean coordination number": {"bar": "missed, with an error in a change of 13% (15% among films), against a bar of 10% and 69% for predicting no change", "least_change_taken_as_resolved": "17%"}}}, "atoms_in_the_cell": {"Ba": 2, "O": 71, "Ta": 22, "Ti": 7}, "density_g_per_cm3": 6.417, "youngs_modulus_gpa": 74.407, "mean_coordination": 5.613, "mean_bond_length_angstrom": 2.032, "formation_energy_ev_per_atom": -3.098, "static_dielectric_constant": 18.63, "refractive_index": 2.077, "tauc_gap_ev": 4.494, "bulk_modulus_gpa": 53.063, "shear_modulus_gpa": 29.38, "electronic_dielectric_constant": 4.131, "hse06_gap_between_levels_at_gamma_ev": 4.499, "failures": [], "structure_from_the_learned_potential": {"cubic_cell_side_angstrom": 11.424, "positions_angstrom": {"Ba": [[11.131, 2.185, 0.637], [4.484, 7.562, 6.181]], "O": [[1.323, 11.008, 10.165], [9.611, 9.012, 9.679], [8.481, 5.839, 10.614], [10.62, 6.628, 3.544], [9.023, 3.766, 8.126], [7.088, 10.921, 9.903], [10.378, 11.113, 7.481], [0.731, 4.187, 2.537], [5.305, 9.939, 7.082], [8.065, 6.839, 2.837], [8.881, 11.391, 4.871], [7.788, 9.879, 2.834], [9.791, 8.945, 4.307], [5.384, 4.79, 4.629], [0.86, 5.475, 0.083], [1.923, 2.524, 4.476], [3.033, 9.686, 8.41], [0.2, 10.573, 5.246], [5.772, 1.518, 0.413], [6.64, 8.622, 9.118], [4.126, 4.795, 1.106], [3.284, 5.628, 9.984], [1.91, 6.88, 7.893], [11.308, 2.181, 8.784], [1.958, 11.393, 3.192], [8.291, 9.42, 6.931], [10.768, 8.419, 6.966], [8.272, 6.822, 8.246], [10.38, 4.182, 4.305], [4.797, 3.637, 7.745], [7.198, 1.6, 3.343], [3.797, 1.497, 2.265], [1.841, 8.479, 5.741], [2.819, 9.522, 0.872], [2.929, 4.872, 3.371], [2.582, 6.839, 1.633], [7.849, 8.991, 0.298], [10.361, 9.812, 1.317], [1.884, 7.995, 10.287], [1.107, 4.608, 8.884], [4.367, 3.098, 10.46], [8.228, 0.157, 0.804], [10.237, 0.157, 10.313], [7.862, 4.259, 3.789], [5.127, 6.954, 2.687], [6.353, 8.36, 4.646], [10.971, 6.778, 9.705], [0.308, 3.481, 6.348], [10.273, 4.145, 10.249], [3.131, 11.141, 5.392], [1.309, 5.776, 5.255], [10.028, 1.1, 2.619], [0.823, 8.815, 3.06], [6.906, 2.898, 6.115], [5.796, 7.286, 10.965], [4.534, 10.071, 10.509], [4.535, 0.986, 7.782], [1.728, 0.39, 7.687], [9.722, 4.682, 1.433], [5.403, 6.27, 8.358], [3.416, 8.943, 3.719], [2.405, 3.1, 0.802], [5.531, 3.491, 2.453], [8.426, 2.582, 11.198], [5.467, 9.09, 1.538], [6.952, 2.346, 9.241], [10.25, 7.325, 1.075], [10.782, 5.881, 7.288], [7.186, 0.538, 7.328], [4.796, 1.952, 4.739], [6.511, 4.759, 9.969]], "Ta": [[6.071, 2.068, 7.587], [6.402, 3.132, 4.292], [8.468, 0.302, 2.984], [6.822, 8.269, 2.949], [3.181, 1.25, 4.035], [0.76, 7.11, 6.514], [4.368, 2.795, 0.977], [8.359, 3.925, 9.876], [1.692, 9.926, 4.34], [9.351, 10.145, 11.273], [9.301, 5.312, 3.125], [2.136, 4.917, 1.473], [6.907, 10.192, 7.914], [3.658, 8.322, 2.018], [4.704, 4.558, 9.336], [6.097, 9.113, 10.998], [2.628, 9.674, 10.316], [11.02, 4.017, 7.981], [0.807, 4.123, 4.518], [0.108, 0.369, 8.751], [10.285, 5.926, 11.327], [9.823, 10.103, 5.821]], "Ti": [[3.365, 11.092, 7.3], [9.831, 7.661, 8.468], [1.61, 6.212, 9.714], [10.57, 8.318, 2.742], [7.228, 1.135, 10.946], [6.795, 6.713, 9.384], [4.677, 5.176, 3.004]]}}, "structure_relaxed_by_dft": {"cubic_cell_side_angstrom": 11.401, "positions_angstrom": {"Ba": [[11.111, 2.191, 0.658], [4.467, 7.471, 6.134]], "O": [[1.308, 11.011, 10.161], [9.598, 8.992, 9.641], [8.439, 5.815, 10.588], [10.607, 6.632, 3.636], [9.003, 3.803, 8.07], [7.071, 10.889, 9.858], [10.326, 11.087, 7.474], [0.729, 4.216, 2.488], [5.251, 9.867, 7.045], [8.087, 6.852, 2.791], [8.832, 0.003, 4.884], [7.705, 9.905, 2.843], [9.739, 8.967, 4.271], [5.35, 4.803, 4.623], [0.842, 5.453, 0.056], [1.949, 2.514, 4.456], [2.996, 9.627, 8.416], [0.186, 10.585, 5.23], [5.791, 1.515, 0.414], [6.608, 8.588, 9.101], [4.145, 4.792, 1.092], [3.252, 5.606, 10.014], [1.909, 6.871, 7.868], [11.262, 2.192, 8.724], [1.998, 11.381, 3.19], [8.254, 9.387, 6.9], [10.731, 8.419, 6.908], [8.245, 6.809, 8.227], [10.412, 4.137, 4.263], [4.714, 3.597, 7.709], [7.207, 1.658, 3.332], [3.864, 1.484, 2.289], [1.872, 8.522, 5.778], [2.791, 9.532, 0.895], [2.908, 4.824, 3.353], [2.592, 6.82, 1.628], [7.84, 8.967, 0.3], [10.349, 9.76, 1.318], [1.842, 7.985, 10.296], [1.099, 4.601, 8.862], [4.368, 3.088, 10.44], [8.21, 0.139, 0.794], [10.193, 0.172, 10.291], [7.864, 4.313, 3.84], [5.12, 6.956, 2.692], [6.395, 8.279, 4.674], [10.92, 6.751, 9.681], [0.365, 3.531, 6.318], [10.239, 4.122, 10.228], [3.145, 11.12, 5.397], [1.362, 5.805, 5.218], [10.029, 1.057, 2.613], [0.835, 8.78, 3.094], [6.921, 2.937, 6.14], [5.792, 7.251, 10.957], [4.515, 10.049, 10.492], [4.499, 0.933, 7.833], [1.7, 0.356, 7.666], [9.691, 4.638, 1.43], [5.356, 6.243, 8.349], [3.431, 8.94, 3.726], [2.423, 3.075, 0.796], [5.54, 3.499, 2.466], [8.412, 2.565, 11.161], [5.453, 9.078, 1.528], [6.947, 2.328, 9.185], [10.265, 7.255, 1.118], [10.766, 5.911, 7.258], [7.108, 0.513, 7.261], [4.835, 1.951, 4.806], [6.48, 4.729, 9.917]], "Ta": [[6.025, 2.055, 7.55], [6.408, 3.161, 4.315], [8.441, 0.317, 2.99], [6.812, 8.239, 2.957], [3.225, 1.241, 4.054], [0.763, 7.121, 6.471], [4.389, 2.784, 0.983], [8.327, 3.902, 9.826], [1.695, 9.924, 4.354], [9.344, 10.108, 11.245], [9.321, 5.302, 3.133], [2.14, 4.911, 1.411], [6.854, 10.144, 7.877], [3.649, 8.325, 2.018], [4.657, 4.543, 9.294], [6.086, 9.095, 10.977], [2.6, 9.665, 10.316], [10.994, 4.018, 7.932], [0.88, 4.138, 4.471], [0.09, 0.378, 8.73], [10.249, 5.881, 11.309], [9.785, 10.102, 5.813]], "Ti": [[3.347, 11.033, 7.307], [9.812, 7.638, 8.418], [1.589, 6.214, 9.667], [10.551, 8.292, 2.759], [7.235, 1.121, 10.91], [6.776, 6.676, 9.38], [4.653, 5.175, 2.983]]}}, "run_times": ["melt and quench on the learned potential PET-MAD-S 1.6 (with VASP's single points, to correct its pressure), 6 runs (100 to 102 atoms): 8,078 to 9,484 s each on 4 vCPUs (AMD EPYC).", "r²SCAN+rVV10 relaxation in VASP, 6 runs (100 to 102 atoms): 565 to 3,217 s each on 16 vCPUs (AMD EPYC, Intel Xeon).", "r²SCAN response to a field in VASP, 4 runs (102 atoms): 1,446 to 3,010 s each on 16 vCPUs (AMD EPYC, Intel Xeon).", "r²SCAN+rVV10 force constants in VASP, 4 runs (102 atoms): 562 to 1,010 s each on 16 vCPUs (AMD EPYC, Intel Xeon).", "r²SCAN+rVV10 elastic constants in VASP, 6 runs (100 to 102 atoms): 980 to 1,639 s each on 16 vCPUs (AMD EPYC, Intel Xeon).", "HSE06 levels in VASP, 4 runs (102 atoms): 356 to 514 s each on 16 vCPUs (AMD EPYC).", "r²SCAN optical spectrum in VASP, 4 runs (102 atoms): 656 to 1,174 s each on 16 vCPUs (AMD EPYC, Intel Xeon).", "r²SCAN response to a field in VASP (again, by damped steps, as the Born charges had missed their sum rule) (102 atoms): 4,791 s on 16 vCPUs (AMD EPYC)."]}